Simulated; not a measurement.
{"formula": "LaIrCuGe2", "space_group": "I-4m2", "property": "optical response and colour of a metal", "method": {"name": "r²SCAN", "program": "dft", "known_error": "In our tests on 21 metals, its reflectance near 633 nm missed the measured one by 4 percentage points in the median, but by 19 to 28 in copper, TiN and AuAl₂, and in an earlier test by 38 in VN."}, "notes": ["The spectrum is that of independent particles, without local fields or spin–orbit coupling. The free electrons' damping isn't calculated, but taken as 0.1 eV. The transitions between bands are smeared by 0.1 eV, and their lifetimes, which would smooth peaks and dips, are left out.", "A reflectance is a flat surface's at normal incidence, and the colour is that of its mirror reflection in daylight. They and ε are means over polarisations. The film is free-standing and has that mean ε, and the sunlight is AM1.5G. The sphere is far smaller than the wavelength, and a value for a range is a mean over photon energy.", "r²SCAN puts the filled d bands of Cu too high, so any transitions from them begin too low, in a true metal by some tenths of an eV. r²SCAN misplaces the f levels of La, so the transitions from or to them are unreliable.", "The lowest plasmon is taken as the first energy at which ε₁ rises through zero with an ε₂ under 2, or under 5 if that zero is sharp. The strongest peak of energy loss can lie far higher. Over 8 eV ε₁ often grazes zero, so the plasmon can be many eV wide, and another zero could have counted. Its energy hasn't been tested against measurement."], "values": {"unscreened_plasma_energy_of_free_electrons_eV": 4.28, "least_unscreened_plasma_energy_over_polarisations_eV": 3.65, "polarisation_of_plasmon_and_onset": "along c", "lowest_plasmon_eV": 14.49, "interband_onset_eV": null, "reflectance_percent": {"450 nm": 43, "550 nm": 42, "633 nm": 43, "650 nm": 43}, "permittivity_at_633_nm": {"ε1": 3.3, "ε2": 13}, "interband_ε2": {"0.5 eV": 56, "0.75 eV": 39, "1 eV": 32, "1.25 eV": 19, "1.5 eV": 11, "2 eV": 13, "3 eV": 10, "5 eV": 9.1}, "colour_CIELAB": {"L*": 71, "a*": 2, "b*": 0, "C*": 3}, "sunlight_absorbed_by_an_opaque_piece_percent": 46, "daylight_through_a_10_nm_film_percent": 35, "width_of_hyperbolic_range_eV": 0.0, "absorption_of_a_small_sphere_in_water_um2_per_um3": {"400 to 700 nm": 17, "700 to 1350 nm": 8.7}, "mean_interband_ε2_from_800_to_2500_nm": 30}, "structure": {"cell": {"a": 4.22, "c": 10.435}, "sites": [["La", "2a", 0, 0, 0], ["Ir", "2c", 0, 0.5, 0.25], ["Cu", "2d", 0, 0.5, 0.75], ["Ge", "4e", 0, 0, 0.3733]], "relaxed_in": "r²SCAN", "starting_structure": "a calculated one from the Alexandria database"}, "ground_state": {"method": "r²SCAN", "program": "dft", "energy_above_hull_meV_per_atom": 97, "magnetic_order": "none"}, "notes_on_the_results": {"notes": ["The free electrons' plasma energy is 4.28 eV (3.7 across c and 5.3 along c). The plasmon is given for light polarised along c, where the crystal conducts best. That polarisation's ε₁ first rises through zero at 2.14 eV, but with an ε₂ of 9.8 that is too damped to count as a plasmon. The lowest zero that is sharp, or has little loss, is the plasmon at 14.49 eV.", "Up to 8 eV, the mean ε₂ of the transitions between bands has a local peak of 13 at 2.1 eV. For light polarised along c, the ε₂ of the transitions between bands is already over 1 at 0.3 eV, the lowest energy that is looked at, so no onset is given. A clear window, in which it stays under 1 just above the plasmon, is looked for only where the plasmon lies under 5 eV.", "At 633 nm, by axis, ε is 5.6 + 13i across c and −1.3 + 11i along c. Depending on the polarisation, it reflects 42% across c and 46% along c, a contrast of 4 points.", "Between 0.5 and 5 eV, a small sphere of it in water absorbs with its most prominent peak at 1.61 eV, where its cross-section for each volume is 16 μm² per μm³ and ε is −1.9 + 10i for the polarisation that absorbs most. By 5 eV that cross-section has risen further, to 42. The sphere's plasmon needs ε₁ near −3.5 and a small ε₂.", "From 1.66 eV to 2.13 eV, ε₁ is negative for one polarisation and positive for another, and that is the widest of several such stretches. But to count as hyperbolic it has to be larger in size than ε₂ in both, and no such range is 0.05 eV wide. Within that stretch it comes nearest at 1.88 eV, where ε is 5.3 + 12i across c and −1.7 + 12i along c.", "The remaining notes are on the crystal's structure and ground state.", "Spin–orbit coupling takes the ground state's density of states at the Fermi level from 0.61 to 0.49 per eV per atom."]}, "run_times": {"this_property": ["r²SCAN single point with independent-particle optics (5 atoms, 600 k-points, 83 bands, k·p interpolation between the k-points): 2.4 min on 4 vCPUs (Intel Xeon)."]}}